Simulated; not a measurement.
{"formula": "CuMgRhF6", "space_group": "P4_2nm", "property": "Bader charges", "method": {"name": "r²SCAN, with Bader's analysis of the density", "program": "our DFT code", "known_error": "In our tests on over 100 crystals, our DFT code's and VASP's mean charges of an element differed by 0.01 e in the median, and by about 0.3 e at most, in perchlorates, where our DFT code's match a calculation with all the electrons."}, "notes": ["A Bader charge is not an oxidation state: in a salt it's usually smaller, and in an alloy it also counts how the atoms share the space.", "Our own script averages the atoms' charges, and gives any maximum of the density on a bond between two like atoms of a non-metal or metalloid to those atoms.", "The remaining notes are on the crystal's structure and ground state.", "r²SCAN puts Cu's and Ag's filled d levels too high, so such a compound's gap is typically 1 to 2 eV too narrow, and can close."], "values": {"mean_charges_e": {"Cu": 1.05, "Mg": 1.8, "Rh": 1.56, "F": -0.73}, "mean_basin_volumes_Å3": {"Cu": 10.5, "Mg": 4.7, "Rh": 12.8, "F": 13.1}}, "structure": {"cell": {"a": 4.743, "c": 9.465}, "sites": [["Cu", "2a", 0, 0, 0], ["Mg", "2a", 0, 0, 0.3308], ["Rh", "2a", 0, 0, 0.6656], ["F", "4c", 0.1903, 0.1903, 0.4995], ["F", "4c", 0.1988, 0.1988, 0.1718], ["F", "4c", 0.2032, 0.2032, 0.8253]], "relaxed_in": "r²SCAN", "starting_structure": "a calculated one from the Alexandria database"}, "ground_state": {"method": "r²SCAN", "program": "our DFT code", "energy_above_hull_meV_per_atom": 109, "magnetic_order": "none"}, "run_times": {"this_property": ["Our DFT code, r²SCAN single point with Bader charges (18 atoms, 192 k-points): 29 s on 4 vCPUs (AMD EPYC)."]}}